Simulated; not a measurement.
{"formula": "Ca8Pt2In", "space_group": "C2/m", "property": "plasma frequency and Fermi velocity", "method": {"name": "r²SCAN", "program": "The DFT code and BoltzTraP2 26.3.1", "known_error": "In our tests on 28 metals, its plasma frequencies missed the measured ones by 13% in the median and were mostly too high, most of all in the magnets Fe and FeSn, at 1.7 and 2.6 times the measured."}, "notes": ["BoltzTraP2 interpolated the bands from 3938 irreducible k-points. The sums over the Fermi surface are at 300 K, without spin–orbit coupling. The plasma frequency is Drude's, unscreened. All electrons are taken to have one mean free path λ, which isn't calculated. Correlations that make electrons heavier are left out."], "values": {"plasma_frequency_eV": 2.44, "rms_fermi_velocity_1e5_m_per_s": 3.44, "resistivity_times_mean_free_path_1e-16_ohm_m2": 30.3, "lowest_plasma_frequency_eV": 2.27, "highest_plasma_frequency_eV": 2.73, "resistivity_times_mean_free_path_along_best_axis_1e-16_ohm_m2": 25.0, "resistivity_times_mean_free_path_along_worst_axis_1e-16_ohm_m2": 34.4}, "structure": {"cell": {"a": 9.149, "b": 13.43, "c": 5.679, "beta": 103.34}, "sites": [["Ca", "4g", 0, 0.2461, 0], ["Ca", "4i", 0.3779, 0, 0.2014], ["Ca", "8j", 0.1932, 0.1335, 0.5784], ["Pt", "4h", 0, 0.3164, 0.5], ["In", "2a", 0, 0, 0]], "relaxed_in": "r²SCAN", "starting_structure": "a calculated one from the Alexandria database"}, "ground_state": {"method": "r²SCAN", "program": "dft", "energy_above_hull_meV_per_atom": 57, "magnetic_order": "none"}, "notes_on_the_results": {"notes": ["The plasma frequency is 2.73 eV at 6° from [10−1], 2.30 at 22° from the normal to the ab plane and 2.27 along b, with a root mean square of 2.44. On their own k-mesh, these sums have 0.60 states per eV and atom at the Fermi level.", "The resistivity times λ is 25.0 × 10⁻¹⁶ Ω m² at 4° from [10−1], 33.5 along b and 34.4 at 23° from the normal to the ab plane, with a harmonic mean of 30.3."]}, "run_times": {"this_property": ["r²SCAN single point with band energies, 11 runs (11 atoms, 144 k-points): from 13 s (bands at 72 k-points) to 58 s (bands at 1,412 k-points) on 16 vCPUs (AMD EPYC), summing to 5.7 min.", "BoltzTraP2, band interpolation and Boltzmann transport, 4 runs (11 atoms, 6 bands): from 3 s (72 irreducible k-points) to 10 s (1,412 irreducible k-points) on 4 vCPUs (AMD EPYC), summing to 20 s.", "BoltzTraP2, band interpolation and Boltzmann transport (11 atoms, 6 bands, 3,938 irreducible k-points): 47 s on 32 vCPUs (AMD EPYC).", "Together these used 2.0 vCPU-hours."]}}